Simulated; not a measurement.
{"formula": "Ba2MnPd3As4", "space_group": "P-4m2", "property": "magnetic ground state among collinear orders", "method": {"name": "r²SCAN", "program": "dft", "known_error": "On metals of V to Ni other than oxides and halides in our tests, it told rightly whether a magnet has a net moment or is an antiferromagnet in 82 of 96, made strong magnets' net moments 14% too large on average, and gave moments to 13 of 22 that have no magnetic order. Its competing phases and elements may have used any of our builds. Put on one zero, their energies agreed within 0.13 meV per atom in nine of ten, but about one magnetic run in fifty ended in another state."}, "notes": ["The moments are spins alone, and a site's is that within a sphere whose radius is about 0.4 of its atom's shortest bond.", "A label such as Pd1 counts that element's sites, in the structure's order.", "Plain r²SCAN's moments in the antiferromagnetic metals that we tested were about right where the measured ones are large, but 1 to 2 μB too high where those are about 2 μB or less. Plain r²SCAN also gives moments, small or large, to many metals that have no magnetic order."], "caution": "Some of these results are doubtful; see the notes after them.", "values": {"magnetic_order": "antiferromagnetic", "kind_of_order_is_decided_in_this_method": true, "net_moment_μB_per_formula_unit": 0.0, "site_moments_μB": {"Mn": [4.08, -4.08], "Pd1": [0.07, -0.07], "As3": [0.09, -0.09]}, "list_of_orders": [{"order": "the ground state's order (spins opposed in none of the Mn–Mn pairs at 4.51 Å and all at 10.51 Å)", "energy_meV_per_magnetic_atom": -8.8}, {"order": "parallel spins", "energy_meV_per_magnetic_atom": 0}, {"order": "spins opposed in half of the Mn–Mn pairs at 4.51 Å and none at 10.51 Å", "energy_meV_per_magnetic_atom": 30}, {"order": "spins opposed in half of the Mn–Mn pairs at 4.51 Å and all at 10.51 Å", "energy_meV_per_magnetic_atom": 38}, {"order": "spins opposed in all of the Mn–Mn pairs at 4.51 Å and none at 10.51 Å", "energy_meV_per_magnetic_atom": 74}]}, "structure": {"cell": {"a": 4.519, "c": 10.475}, "sites": [["Ba", "2g", 0, 0.5, 0.2561], ["Mn", "1a", 0, 0, 0], ["Pd", "1b", 0.5, 0.5, 0], ["Pd", "2g", 0, 0.5, 0.6125], ["As", "1c", 0.5, 0.5, 0.5], ["As", "1d", 0, 0, 0.5], ["As", "2g", 0, 0.5, 0.8706]], "relaxed_in": "r²SCAN", "starting_structure": "a calculated one from the Alexandria database"}, "ground_state": {"method": "r²SCAN", "program": "dft", "energy_above_hull_meV_per_atom": 33}, "notes_on_the_results": {"notes": ["By their coarse meshes of k-points, the list's energies can be several meV off.", "Spins are parallel out to 10.11 Å, and opposed in all of the Mn–Mn pairs at 10.47 Å and in all at 11.41 Å. The spins form alternating (001) layers, 10.5 Å apart.", "This is the lowest state found from six collinear starts. The list's distances and energies, per Mn, are from rougher runs with fewer k-points, on the structure relaxed from parallel spins. With the two compared states relaxed and with the full k-points, this state lies 12.2 meV per Mn below parallel spins. The list leaves out further states, from +86 up."]}}